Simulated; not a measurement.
{"formula": "BaHfSe3", "space_group": "C222_1", "property": "band gap", "method": {"name": "HSE06, without phonons or spin–orbit coupling, but for the values that name the coupling", "program": "dft", "known_error": "In our tests on 27 semiconductors to which it gave under 1 eV, HSE06 missed the measured gap by 0.2 eV on average."}, "notes": ["The change that spin–orbit coupling makes to the gap is from HSE06 made self-consistent with it."], "caution": "Some of these results are doubtful; see the notes after them.", "structure": {"cell": {"a": 7.151, "b": 12.384, "c": 6.319}, "sites": [["Ba", "4b", 0, 0.1671, 0.25], ["Hf", "4a", 0.5109, 0, 0], ["Se", "4b", 0, 0.6721, 0.25], ["Se", "8c", 0.2415, 0.0861, 0.7553]], "relaxed_in": "r²SCAN+rVV10", "starting_structure": "a calculated one from the Alexandria database"}, "values": {"band_gap_eV": 0.21, "gap_type": "direct", "valence_top_at": "Γ", "conduction_bottom_at": "Γ", "least_direct_gap_eV": 0.21, "band_gap_with_spin_orbit_eV": 0.23, "least_direct_gap_with_spin_orbit_eV": 0.23}, "ground_state": {"method": "r²SCAN+rVV10", "program": "dft", "energy_above_hull_meV_per_atom": 61, "band_gap_eV": 0.0, "band_gap_with_spin_orbit_eV": 0.0, "magnetic_order": "none"}, "notes_on_the_results": {"notes": ["In so narrow a gap the coupling may have inverted the bands, which this calculation doesn't check.", "The remaining notes are on the crystal's structure and ground state.", "The crystal lies 61 meV per atom above another structure of this formula, one from our own calculations in space group Pnma.", "The ground state's bands, in r²SCAN+rVV10, touch or overlap only slightly, and that functional can close a real gap."]}, "run_times": {"this_property": ["HSE06 single point with band energies, 9 runs (10 atoms): from 32 s (3×3×3 k-mesh, bands at 5 k-points) to 68 s (64 k-points, bands at 4 k-points) on 16 vCPUs (AMD EPYC), summing to 6.9 min.", "HSE06+SOC single point (10 atoms, 36 k-points): 3.7 min on 16 vCPUs (AMD EPYC).", "HSE06+SOC single point with band energies, 2 runs (10 atoms, 36 k-points, bands at 5 k-points): 3.3 to 4.2 min each on 32 vCPUs (AMD EPYC).", "Together these used 6.9 vCPU-hours."]}}